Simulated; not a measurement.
{"step": "Al(N(CH3)2)(Me-amd)* → Al(Me-amd)* + N(CH3)2*", "abbreviations": {"Me-amd": "N,N'-dimethylacetamidinate, C4H9N2"}, "face": "θ-CuAl₂(101)", "about": "Part of a network of reactions for the thermal atomic layer deposition of CuAl2 on itself. The slab was cut from the crystal at rev-vdW-DF2's lattice (a = 6.044, c = 4.870 Å), and is 6.3 Å thick, with its lowest 42% of atoms held and Al and Cu outermost. In rev-vdW-DF2 its surface energy is 20% above that of the lowest face that was tried, (001), at chemical potentials midway between those of the film's equilibria with its two neighbouring solids. In rev-vdW-DF2's tests of this slab with Cl, CO and an adatom, a finer k-mesh than the energies' moved an energy of adsorption by up to 0.03 eV (2.5%), a wider cell (where the site was the same) by 0.01 eV (1.1%), and more held layers by 0.11 eV (10.4%), where the percentages are of those energies' mean size. By rev-vdW-DF2's static energies this ending would take up more Al even at the film's Al-poor limit, so a lone fragment here binds to a face that would probably be partly covered. The film is taken to be this form of the crystal, though it may grow in another, or be amorphous.", "method": "Plane-wave PAW DFT in our DFT code. rev-vdW-DF2 made the structures and vibrations, from starts that learned potentials proposed, and r²SCAN+rVV10, optB88-vdW and RPBE are single points on those structures. optB88-vdW is close kin to rev-vdW-DF2, so their agreement shows little, and RPBE has no dispersion, so it binds large fragments too weakly. A star marks what is adsorbed. Each fragment is alone in its cell on a clean face, where a film that grows is crowded and rough. Energies are electronic, with no zero-point energy unless they say so. The slab is Al64Cu32, with its lowest 40 atoms held, in a cell of 1.88 nm² by 25 Å, with a dipole correction. Its k-mesh is 2×2 shifted for structures and 2×2 shifted for energies, which are extrapolated from a Gaussian smearing of 0.2 eV. Each energy had a search for lower electronic states. rev-vdW-DF2's also tested for a magnet, and the other methods have spin only where it found one. Wavenumbers are with the slab held still, so by the reduced mass the stretch of a bond to one of its atoms is too low, by up to about half where that atom is much the lighter. Reactants and products are each at their lowest found, and apart, from runs that aren't among those timed here. Atoms count as bonded within 1.22 times the sum of their covalent radii plus 0.1 Å, and hollows of different stacking aren't told apart.", "search": "The learned potential PET-MAD began 18 scans and 40 guesses with the bonds half made, and refined the lowest, which it also tried at 24 other places. Another learned potential climbed from 32 copies of the lowest tops. DFT tried 3 of the lowest paths, and a lower one may exist. Moves between sites and conformers are taken to be faster than the step. One calculator jumped between all these structures, which is the likely cause of any warning on its trajectory's energy.", "known_errors": ["Against 15 barriers of small molecules on Ru, Rh, Ir and NiAl, derived from measurements (three are those of functionals that match molecular beams, one of them RPBE), the mean absolute error was 0.41 eV (46% of the mean size) in rev-vdW-DF2, 0.50 (55%) in r²SCAN+rVV10, 0.35 (39%) in optB88-vdW and 0.16 (18%) in RPBE. On average rev-vdW-DF2 put the 7 from the gas 0.56 eV (77%) too low, the 5 splittings on the surface 0.29 eV (31%) too low and the 3 recombinations 0.28 eV (22%) too high. In rev-vdW-DF2, 29 differences between them of over 0.2 eV (0.87 on average) were 58% off, and 86% had the right sign. So rev-vdW-DF2 missed our pass mark (0.2 eV and 25%, with differences under 50% off and 85% right in sign). RPBE met it. Trends between faces are barely tested. No measured case had a halogen, a precursor or a large ligand, or was on Mo or a silicide.", "In all 26 whole reactions that were checked against tabulated enthalpies (of metal halides, carbonyls and RuO₄), all four methods put the way from the gaseous precursor to the film too far uphill, by a mean 1.6 to 1.9 eV a molecule (47% to 57% of the mean size). Their spread doesn't show this error, and how it's shared among the steps is unknown.", "A random 162 steps were searched again on PET-MAD alone, about three times as hard and from another seed. In rev-vdW-DF2 its top was over 0.1 eV lower (about 14% of a typical barrier) in 24, and that much higher in 11. Only 10 of the lower ones were converged saddles that lead to the products, and those were at most 0.5 eV lower.", "As a test of the program alone, VASP made r²SCAN+rVV10 single points on the same structures for 1099 steps of smaller fragments without spin. Its barriers differed from our DFT code's by a mean 0.004 eV (0.6% of their mean size), and by at most 0.03."], "outcome": "The top is a saddle that was converged on DFT's forces, with a negative curvature along its mode. DFT relaxations from its two sides gave the structures before and after it. Those could stop at 0.05 eV/Å, so either may be a shelf and no true minimum.", "top_above_the_reactants_eV": {"rev-vdW-DF2": 0.79, "r²SCAN+rVV10": 0.83, "optB88-vdW": 0.79, "RPBE": 0.72, "range": "0.11 eV, 14% of their mean size (0.04 eV without RPBE)"}, "reaction_energy_eV": {"rev-vdW-DF2": 0.18, "r²SCAN+rVV10": 0.04, "optB88-vdW": 0.29, "RPBE": 0.4, "range": "0.36 eV, 158% of their mean size (0.25 eV without RPBE)", "signs": "agree"}, "rates": {"about": "By transition-state theory, at kT/h over the highest in free energy of the top and the two sides, with no tunnelling, diffusion or count of equivalent paths. Where two fragments meet, a constant is per site, and is to be multiplied by both coverages. The adsorbate's atoms vibrate harmonically on a rigid slab, with imaginary modes and those under 50 cm⁻¹ raised to that, which understates the entropy of what is loosely bound.", "°C": [200, 300, 400], "forward": {"rev-vdW-DF2_zero_point_change_to_the_top_eV": -0.05, "rev-vdW-DF2_prefactor_over_the_top_at_300_°C_per_s": "2.0e+13", "log10_rate_constant_per_s": {"rev-vdW-DF2": [5.3, 6.7, 7.8], "r²SCAN+rVV10": [4.9, 6.4, 7.5], "optB88-vdW": [5.4, 6.8, 7.8], "RPBE": [6.1, 7.4, 8.3], "range": [1.2, 1.0, 0.8], "range_without_RPBE": [0.5, 0.4, 0.3]}}, "backward": {"rev-vdW-DF2_zero_point_change_to_the_top_eV": -0.06, "rev-vdW-DF2_prefactor_over_the_top_at_300_°C_per_s": "3.0e+14", "log10_rate_constant_per_s": {"rev-vdW-DF2": [8.4, 9.5, 10.3], "r²SCAN+rVV10": [6.6, 8.1, 9.1], "optB88-vdW": [9.7, 10.6, 11.2], "RPBE": [11.6, 12.2, 12.6], "range": [5.0, 4.1, 3.5], "range_without_RPBE": [3.1, 2.5, 2.1]}}}, "in_rev-vdW-DF2": {"apart": {"Al(N(CH3)2)(Me-amd)*": "Al to 1 Al and 1 Cu; N to 1 Al", "Al(Me-amd)*": "Al to 5 Al and 1 Cu; N to 1 Al", "N(CH3)2*": "N to 1 Al and 1 Cu"}, "along_the_path": {"before": {"eV_against_the_top_on_the_structures_mesh": -0.79, "parting_Al1–N6_Å": 1.97, "bonded": "Al to 1 Al and 1 Cu; N to 1 Al"}, "top": {"eV_against_the_top_on_the_structures_mesh": 0.0, "parting_Al1–N6_Å": 3.16, "bonded": "Al to 2 Al and 1 Cu; N to 1 Al"}, "after": {"eV_against_the_top_on_the_structures_mesh": -0.29, "parting_Al1–N6_Å": 4.13, "bonded": "Al to 1 Al and 1 Cu; N to 1 Al and 1 Cu"}}, "at_the_top": {"bonds_to_the_slab_Å": {"Al1–Cu(s)": [2.26], "Al1–Al(s)": [2.9, 3.13], "N6–Al(s)": [1.85]}, "own_bonds_Å": {"C2–N6": 1.46, "N6–C7": 1.46, "Al1–N15": 1.91, "C11–N15": 1.45, "Al1–C16": 2.33, "N15–C16": 1.34, "C16–C17": 1.49, "Al1–N21": 1.91, "C16–N21": 1.34, "N21–C22": 1.45}, "bader_charge_e": 0.17, "bader_charges_e": {"Al1": 1.79, "C2": 0.34, "N6": -1.38, "C7": 0.33, "C11": 0.37, "N15": -1.38, "C16": 0.97, "C17": 0.02, "N21": -1.37, "C22": 0.37}, "work_function_eV": {"clean": 4.58, "with_it": 3.41}, "d_band_centre_of_the_bonded_atoms_when_clean_eV": -3.3, "largest_move_of_a_slab_atom_Å": 0.15, "wavenumbers_cm-1": "139i 29 37 48 65 66 77 82 102 108 112 130 148 171 200 201 206 254 255 260 270 273 328 493 514 555 586 590 800 932 936 1010 1045 1065 1068 1087 1106 1111 1128 1141 1141 1230 1261 1350 1383 1388 1403 1409 1413 1419 1422 1425 1436 1441 1444 1447 1448 1456 1490 1510 2847 2854 2885 2895 2897 2909 2949 2953 2956 2959 2966 3005 3006 3009 3058", "structure_Å": "Al1 0.00 0.00 1.77; C2 -0.91 -3.58 2.50; H3 -1.85 -3.31 2.00; H4 -0.92 -4.67 2.66; H5 -0.91 -3.09 3.50; N6 0.24 -3.15 1.71; C7 1.49 -3.42 2.40; H8 2.35 -3.06 1.80; H9 1.64 -4.50 2.59; H10 1.52 -2.90 3.38; C11 2.55 0.08 3.71; H12 2.93 -0.89 4.07; H13 2.69 0.82 4.52; H14 3.17 0.39 2.86; N15 1.17 0.00 3.27; C16 0.12 -0.19 4.09; C17 0.22 -0.30 5.57; H18 0.57 0.66 6.00; H19 0.97 -1.06 5.85; H20 -0.74 -0.55 6.03; N21 -1.01 -0.24 3.37; C22 -2.34 -0.39 3.91; H23 -2.47 -1.35 4.44; H24 -2.62 0.43 4.59; H25 -3.06 -0.39 3.07; Cu(s) -0.28 -0.21 -0.47; Al(s) -0.33 2.28 0.01; Al(s) 0.12 -2.55 -0.03"}}, "notes": ["Whatever has over nine atoms other than H is in a wider cell than the rest. Each energy is taken against its own cell's clean slab."], "run_times": ["a search for a fragment's poses with the learned potential PET-MAD (121 atoms): 976 s on 16 vCPUs (Intel Xeon).", "a search for a step's saddles with the learned potential PET-MAD (121 atoms): 1,251 s on 16 vCPUs (AMD EPYC).", "rev-vdW-DF2 search for a saddle and its ends in our DFT code, with the learned potential PET-MAD choosing the steps, 2 runs (121 atoms): 469 to 1,076 s each on 16 vCPUs (AMD EPYC, Intel Xeon).", "rev-vdW-DF2 relaxation of a slab in our DFT code (96 atoms): 142 s on 16 vCPUs (Intel Xeon).", "rev-vdW-DF2 single point on a slab in our DFT code, with a search for lower electronic states, 3 runs (96 to 121 atoms): 40 to 200 s each on 16 vCPUs (AMD EPYC, Intel Xeon).", "r²SCAN+rVV10 single point on a slab in our DFT code, with a search for lower electronic states, 2 runs (96 to 121 atoms): 136 to 159 s each on 16 vCPUs (AMD EPYC, Intel Xeon).", "optB88-vdW single point on a slab in our DFT code, with a search for lower electronic states, 2 runs (96 to 121 atoms): 31 to 64 s each on 16 vCPUs (AMD EPYC).", "RPBE single point on a slab in our DFT code, with a search for lower electronic states, 2 runs (96 to 121 atoms): 27 to 56 s each on 16 vCPUs (AMD EPYC, Intel Xeon).", "searches for saddles and their ends with a learned potential, and not DFT (121 atoms): 32 s on one shared H100.", "rev-vdW-DF2 force constants of an adsorbate by finite differences in our DFT code, 5 runs (121 atoms): 812 to 2,239 s each on 16 vCPUs (AMD EPYC, Intel Xeon)."]}